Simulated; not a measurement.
{"material": "amorphous SiO₂/largely crystalline HfO₂ with an oxide layer of 75% Rb and 25% Nb", "family": "dipole layers between amorphous silica and largely crystalline hafnia", "design": {"dopant": "Nb", "codopant": "Rb", "share": 75}, "added_cations_1e14_per_cm2": {"Nb": 1.81, "Rb": 5.44}, "method": "Learned potentials made this structure. NEP89 quenched the two films, and PET-MAD relaxed them, and then, with every mass set to 25 u, melted the middle of the stack at 5000 K, held it at 3200 K for 4.5 ps, cooled it to 1400 K in 9 ps and then to 100 K, and relaxed it. r²SCAN at 500 eV (PAW, Γ point, dipole correction) then relaxed it for up to 12 steps, towards 0.12 eV/Å. Atoms tagged 0 stayed where the potentials put them, and those tagged 2 moved as one body. The undoped stacks' and crystalline oxides' values were calculated beforehand in the DFT code, with the same PAW files. A threshold shift is the vacuum step of a blank, which is the same stack with a layer of HfO₂, less this stack's.", "check_against_measurements": "This method missed its check: for six elements, differences between mean shifts were 0.32 V off, where 0.25 was allowed and predicting no change gives 0.44. That supports a large change's direction, and not its size. The other quantities are unchecked. No measured shift was compared for Nb. No measured shift was compared for Rb.", "limits": "There is no silicon channel, gate metal or fixed charge, and the layer was put at the interface by hand. The potentials have no explicit long-range electrostatics. PET-MAD's energies favour large dipoles more than r²SCAN's do, so it probably exaggerates differences between layers. The slab's free faces can set its gap. The melt's height is fixed by an assumed volume for each oxide, which the added thickness mostly repeats.", "note": "This is one small glass. Its step scatters from glass to glass by 0.6 to 1.2 V, depending on the layer, so only the mean of many is a prediction. A state's shares are as the DFT code divides it among the atoms, and another division would give other shares.", "zero_of_the_shifts": "The blank only adds HfO₂ to HfO₂, which should shift nothing, yet its vacuum step lies 0.26 ± 0.05 V from that of the stack with no layer, for an unknown cause. So the zero of these shifts is unsure by about that much, and those from the blank were mostly more negative than the measured ones.", "threshold_shift_of_all_cells_V": {"mean": -1.664, "standard_error": 0.115, "cells": 126, "mean_from_the_stack_with_no_layer": -1.396}, "r2SCAN": {"vacuum_step_hafnia_less_silica_eV": -0.329, "slab_gap_eV": 3.31, "highest_filled_state_shares": {"Si": 0.05, "O": 0.93, "Hf": 0.0, "Rb": 0.01, "Nb": 0.0}, "lowest_empty_state_shares": {"Si": 0.01, "O": 0.35, "Hf": 0.11, "Rb": 0.01, "Nb": 0.52}, "threshold_shift_V": -0.067, "largest_force_left_eV_per_angstrom": 0.059, "dopants": {"Nb": {"effective_coordination_number": 4.19, "oxygen_bond_angstrom": 1.883, "share_of_its_oxygens_on_Si": 0.33, "share_of_its_oxygens_on_Hf": 0.67}, "Rb": {"effective_coordination_number": 6.08, "oxygen_bond_angstrom": 2.911, "share_of_its_oxygens_on_Si": 0.55, "share_of_its_oxygens_on_Hf": 0.48}}, "Si_O_Si_bridges": 44, "oxygens_on_one_Si": 8, "O_O_bonds": 0}, "structure_from_the_learned_potentials": {"cell_angstrom": [10.5, 10.5, 31.0], "elements": "Si O O Si Si Si Si O O Si Si O Si O O O O O O Si O O Si O O O O Si O Si O Si O O O O O O Si O O O Si O Si O Si Si O Si O Si Si O O Si O O O O O O O Si O Si O O O O O O O O O O Hf O O O O O O Hf Hf O Hf Hf Hf Hf O Hf O O Hf Hf Hf O O O O O O Hf Hf O O O O O O O Hf O O Hf O O O O O Hf O Hf O O O O O O O Hf O Hf O Hf Hf O O O Hf O Hf Hf O O Rb Rb Rb Rb O Nb Nb O O Rb O O O Rb", "tags": "1110011111001010100011011001101010001010101110000111001010011011011101011112112112111111121112112111212211211121221112212111221212211211211122111111111111111111", "positions_angstrom": [[10.042, 10.066, 14.151], [4.876, 5.13, 10.592], [6.074, 7.101, 11.954], [3.596, 3.694, 6.864], [5.059, 10.08, 8.684], [8.845, 4.484, 12.084], [2.223, 5.838, 12.817], [9.551, 0.043, 12.616], [9.986, 0.797, 15.213], [1.58, 8.637, 12.658], [6.963, 6.134, 8.452], [6.933, 4.547, 8.742], [9.653, 9.583, 11.298], [4.485, 0.013, 5.474], [5.195, 5.559, 15.649], [4.47, 0.942, 7.988], [3.298, 0.666, 11.809], [0.477, 1.61, 8.131], [4.698, 9.013, 7.536], [1.615, 8.083, 7.323], [3.842, 5.885, 12.95], [10.374, 5.911, 9.556], [4.222, 6.594, 6.817], [10.356, 4.185, 11.531], [7.957, 3.589, 11.013], [10.227, 4.294, 7.473], [6.672, 10.283, 8.851], [4.228, 9.815, 11.703], [2.022, 2.32, 13.288], [5.058, 1.201, 6.471], [8.717, 4.056, 13.564], [3.952, 9.093, 6.073], [9.866, 10.441, 9.942], [4.401, 7.62, 5.536], [2.312, 8.982, 6.114], [0.42, 6.954, 7.251], [3.089, 8.697, 12.113], [8.428, 6.353, 7.749], [4.445, 3.673, 9.964], [5.656, 6.439, 7.56], [0.481, 8.663, 11.474], [4.059, 3.789, 8.412], [3.32, 2.181, 12.275], [3.3, 3.105, 10.956], [7.212, 3.248, 9.652], [4.502, 2.638, 6.02], [7.608, 0.792, 7.952], [0.862, 3.185, 7.948], [8.03, 2.126, 8.823], [7.536, 7.25, 11.18], [1.16, 9.676, 13.839], [0.766, 4.859, 10.414], [9.959, 5.845, 7.99], [2.048, 3.235, 6.848], [8.298, 8.666, 11.325], [10.395, 0.1, 8.385], [7.017, 7.144, 9.672], [1.39, 3.783, 9.375], [3.802, 5.15, 6.216], [4.483, 9.632, 10.1], [4.548, 2.6, 13.219], [8.996, 0.065, 7.523], [1.122, 2.914, 15.856], [5.209, 5.728, 12.06], [0.916, 9.347, 8.124], [1.939, 3.334, 14.531], [5.735, 2.677, 10.07], [5.422, 9.867, 12.714], [6.688, 1.162, 6.636], [1.935, 5.612, 11.25], [2.917, 7.122, 7.732], [8.473, 6.065, 11.725], [3.985, 0.49, 21.528], [1.614, 3.351, 20.816], [9.255, 10.111, 20.937], [6.793, 0.262, 25.526], [5.061, 6.589, 17.404], [9.189, 8.857, 14.699], [8.723, 6.038, 23.886], [7.023, 6.854, 17.177], [1.41, 0.788, 21.333], [9.987, 3.998, 23.145], [1.468, 2.212, 18.469], [10.024, 8.832, 19.366], [0.24, 1.256, 17.018], [6.551, 3.239, 20.844], [2.903, 1.506, 20.106], [7.856, 2.75, 19.294], [0.22, 2.302, 22.14], [5.321, 5.838, 24.396], [9.074, 7.438, 21.7], [5.609, 2.285, 22.532], [3.954, 5.044, 17.985], [3.634, 9.43, 24.354], [5.069, 7.068, 20.994], [10.345, 5.96, 22.533], [7.66, 7.616, 23.18], [4.133, 2.88, 21.132], [1.279, 4.866, 17.945], [9.412, 2.532, 17.875], [6.706, 4.84, 25.37], [7.834, 8.583, 19.401], [0.426, 7.539, 23.65], [5.553, 9.881, 24.336], [7.97, 6.562, 18.858], [0.564, 5.7, 20.535], [7.467, 2.705, 23.436], [6.084, 6.18, 22.554], [1.548, 8.135, 18.523], [3.315, 7.754, 21.815], [2.045, 2.501, 23.271], [0.876, 8.407, 20.927], [2.798, 0.573, 23.098], [6.119, 7.909, 24.506], [6.347, 8.481, 21.638], [7.313, 10.031, 20.738], [3.936, 2.614, 18.624], [6.439, 0.294, 22.719], [4.679, 4.125, 23.373], [6.012, 6.048, 19.509], [3.567, 6.57, 24.898], [2.936, 4.106, 22.331], [1.522, 7.173, 13.361], [2.124, 6.993, 20.189], [8.602, 9.296, 23.797], [9.946, 0.83, 23.241], [3.6, 10.43, 18.988], [8.958, 2.425, 25.475], [3.689, 5.422, 20.759], [1.894, 5.664, 22.863], [4.514, 1.316, 23.922], [0.2, 3.958, 19.354], [9.54, 2.642, 20.582], [8.236, 0.954, 24.356], [10.029, 10.242, 18.061], [10.287, 9.3, 22.562], [8.36, 4.081, 24.571], [7.031, 0.896, 19.402], [3.966, 7.615, 19.192], [8.798, 4.762, 19.23], [2.517, 7.697, 23.654], [1.512, 9.628, 23.402], [5.068, 4.041, 19.564], [2.659, 3.583, 17.385], [4.245, 8.33, 16.653], [9.709, 7.211, 18.302], [7.532, 10.187, 16.82], [8.505, 4.381, 16.046], [7.21, 1.537, 12.777], [6.693, 7.89, 14.419], [6.312, 2.824, 15.325], [2.977, 9.191, 17.836], [5.235, 3.968, 14.57], [6.081, 4.752, 13.012], [1.634, 4.793, 13.921], [3.925, 0.275, 14.834], [3.385, 3.486, 15.38], [6.496, 3.679, 18.229], [1.992, 10.35, 16.788], [0.454, 7.082, 15.899]]}, "structure_after_r2SCAN": {"cell_angstrom": [10.5, 10.5, 31.0], "elements": "Si O O Si Si Si Si O O Si Si O Si O O O O O O Si O O Si O O O O Si O Si O Si O O O O O O Si O O O Si O Si O Si Si O Si O Si Si O O Si O O O O O O O Si O Si O O O O O O O O O O Hf O O O O O O Hf Hf O Hf Hf Hf Hf O Hf O O Hf Hf Hf O O O O O O Hf Hf O O O O O O O Hf O O Hf O O O O O Hf O Hf O O O O O O O Hf O Hf O Hf Hf O O O Hf O Hf Hf O O Rb Rb Rb Rb O Nb Nb O O Rb O O O Rb", "tags": "1110011111001010100011011001101010001010101110000111001010011011011101011112112112111111121112112111212211211121221112212111221212211211211122111111111111111111", "positions_angstrom": [[10.083, 10.042, 14.185], [4.898, 5.137, 10.593], [6.07, 7.138, 11.939], [3.596, 3.694, 6.864], [5.059, 10.08, 8.684], [8.828, 4.487, 12.09], [2.229, 5.818, 12.832], [9.591, 0.033, 12.649], [10.055, 0.74, 15.282], [1.613, 8.634, 12.67], [6.963, 6.134, 8.452], [6.933, 4.547, 8.742], [9.687, 9.59, 11.315], [4.485, 0.013, 5.474], [5.214, 5.602, 15.681], [4.47, 0.942, 7.988], [3.36, 0.697, 11.835], [0.477, 1.61, 8.131], [4.698, 9.013, 7.536], [1.615, 8.083, 7.323], [3.848, 5.894, 12.944], [10.377, 5.909, 9.556], [4.222, 6.594, 6.817], [10.338, 4.184, 11.531], [7.943, 3.595, 11.016], [10.227, 4.294, 7.473], [6.672, 10.283, 8.851], [4.268, 9.836, 11.71], [2.084, 2.316, 13.346], [5.058, 1.201, 6.471], [8.707, 4.039, 13.566], [3.952, 9.093, 6.073], [9.883, 10.447, 9.952], [4.401, 7.62, 5.536], [2.312, 8.982, 6.114], [0.42, 6.954, 7.251], [3.128, 8.728, 12.156], [8.428, 6.353, 7.749], [4.448, 3.681, 9.97], [5.656, 6.439, 7.56], [0.525, 8.682, 11.478], [4.059, 3.789, 8.412], [3.37, 2.209, 12.312], [3.312, 3.126, 10.983], [7.205, 3.246, 9.652], [4.502, 2.638, 6.02], [7.608, 0.792, 7.952], [0.862, 3.185, 7.948], [8.03, 2.126, 8.823], [7.541, 7.265, 11.18], [1.198, 9.658, 13.864], [0.758, 4.85, 10.42], [9.959, 5.845, 7.99], [2.048, 3.235, 6.848], [8.338, 8.663, 11.325], [10.395, 0.1, 8.385], [7.025, 7.148, 9.67], [1.39, 3.783, 9.375], [3.802, 5.15, 6.216], [4.474, 9.643, 10.1], [4.604, 2.643, 13.241], [8.996, 0.065, 7.523], [1.197, 2.864, 15.92], [5.219, 5.755, 12.057], [0.916, 9.347, 8.124], [1.997, 3.324, 14.598], [5.731, 2.675, 10.067], [5.485, 9.877, 12.696], [6.688, 1.162, 6.636], [1.925, 5.595, 11.266], [2.917, 7.122, 7.732], [8.46, 6.069, 11.735], [4.119, 0.429, 21.628], [1.72, 3.261, 20.917], [9.37, 10.003, 21.039], [6.909, 0.162, 25.624], [5.157, 6.54, 17.493], [9.234, 8.816, 14.702], [8.839, 5.939, 23.984], [7.124, 6.763, 17.253], [1.532, 0.695, 21.436], [10.103, 3.898, 23.243], [1.553, 2.146, 18.538], [10.125, 8.734, 19.453], [0.32, 1.178, 17.107], [6.66, 3.143, 20.936], [3.007, 1.435, 20.208], [7.966, 2.655, 19.395], [0.328, 2.206, 22.24], [5.436, 5.739, 24.494], [9.182, 7.324, 21.797], [5.71, 2.198, 22.628], [4.073, 4.969, 18.041], [3.749, 9.33, 24.452], [5.18, 6.976, 21.098], [10.458, 5.858, 22.642], [7.775, 7.517, 23.278], [4.243, 2.806, 21.222], [1.393, 4.802, 18.05], [9.485, 2.43, 17.944], [6.821, 4.74, 25.468], [7.938, 8.479, 19.503], [0.541, 7.44, 23.748], [5.669, 9.781, 24.434], [8.07, 6.466, 18.939], [0.68, 5.615, 20.632], [7.583, 2.605, 23.534], [6.182, 6.082, 22.648], [1.643, 8.073, 18.62], [3.428, 7.658, 21.915], [2.161, 2.402, 23.369], [0.978, 8.304, 21.021], [2.913, 0.474, 23.196], [6.234, 7.809, 24.604], [6.462, 8.381, 21.736], [7.433, 9.938, 20.846], [4.013, 2.56, 18.72], [6.554, 0.194, 22.817], [4.795, 4.026, 23.471], [6.113, 5.975, 19.596], [3.682, 6.47, 24.996], [3.048, 4.01, 22.429], [1.535, 7.164, 13.36], [2.237, 6.908, 20.278], [8.717, 9.196, 23.895], [10.061, 0.73, 23.339], [3.682, 10.364, 19.089], [9.074, 2.326, 25.573], [3.801, 5.332, 20.852], [2.01, 5.565, 22.961], [4.629, 1.216, 24.02], [0.311, 3.886, 19.46], [9.665, 2.544, 20.668], [8.351, 0.855, 24.454], [10.13, 10.145, 18.141], [10.408, 9.198, 22.665], [8.475, 3.982, 24.669], [7.168, 0.788, 19.498], [4.063, 7.534, 19.274], [8.904, 4.671, 19.348], [2.632, 7.598, 23.752], [1.628, 9.529, 23.5], [5.178, 3.958, 19.645], [2.753, 3.527, 17.459], [4.372, 8.307, 16.757], [9.802, 7.122, 18.37], [7.598, 10.017, 16.945], [8.674, 4.291, 16.088], [7.28, 1.555, 12.888], [6.748, 7.835, 14.436], [6.377, 2.914, 15.361], [3.076, 9.125, 17.927], [5.282, 4.024, 14.596], [6.107, 4.82, 13.03], [1.673, 4.777, 13.961], [3.906, 0.197, 14.821], [3.443, 3.512, 15.427], [6.612, 3.592, 18.323], [2.083, 10.275, 16.873], [0.523, 7.102, 15.956]]}, "run_times": ["melt and quench of 2 cells with the learned potential PET-MAD, 64 runs (160 atoms): 2,134 to 6,205 s each on 4 vCPUs (AMD EPYC, Intel Xeon).", "r²SCAN relaxation, 126 runs (160 atoms): 122 to 906 s each on 16 vCPUs (AMD EPYC, Intel Xeon).", "HSE06 single point, 4 runs (160 atoms): 405 to 897 s each on 16 vCPUs (AMD EPYC, Intel Xeon)."]}